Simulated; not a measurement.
{"material": "amorphous Zr₀.₉Hf₀.₁O₂ on Si", "family": "amorphous insulators on silicon, germanium and other cubic channels", "design": {"channel": "Si", "host": "Zr", "guest": "Hf", "share": 0.1, "nitrogen": 0}, "what": "one cell of amorphous Zr₀.₉Hf₀.₁O₂", "formula": "Hf3Zr30O66", "method": "Quenched from the melt with the learned potential PET-MAD, which also gave the vibrations, and relaxed with its cell in r²SCAN (our DFT code). The gap with vibrations is from one snapshot, so its difference from the gap at rest is noisy. A gap is at Γ. It passes over one filled level for every 20 anions, and up to as many empty ones that are spread over fewer than ten atoms. The optical permittivity is from r²SCAN in VASP.", "check_against_measurements": {"summary": "This method failed its check, against internal photoemission from one group on 12 channels and photoemission from seven groups on silicon. Between channels, a change in the insulator's conduction edge over the channel's valence edge was 0.68 eV off (root mean square), where 0.5 was allowed and predicting no change gives 0.70. A change of insulator was 0.69 eV off for electrons, against 0.64, and 0.87 for holes, against 0.92. Without silica, both were about twice as far off as predicting no change. Against internal photoemission, the conduction edges of insulators other than silica lay 0.5 eV too low on silicon, on average, and 0.5 eV too high on germanium. Barriers for holes were 0.7 eV too high on average, and Al₂O₃'s and HfO₂'s on silicon 0.9 to 2.3 eV too high. Nine of the alloy channels weren't compared, SiGe among them. The channel's gap, which the barrier for electrons subtracts, is unchecked, as are the density, the permittivity and the bonds.", "properties": {}}, "caveats": ["By our own rule, a cell is partly crystallised if its cations' strongest Bragg peak is over half a perfect crystal's. Glassy ones have 0.15 to 0.4 of it, and some lie between.", "The hybrid's gaps of these glasses can miss those of real films by about 2 eV either way. Silica's is 9.9 eV against a measured 8.9 (Afanas'ev and Stesmans, 2000)."], "quench_ps": 14.1, "partly_crystallised": false, "density_g_cm3": 5.783, "optical_permittivity_zz": 4.571, "gap_ev": {"r2scan": 4.314, "hse06": 5.4, "dielectric_dependent_pbe0": 5.868, "dielectric_dependent_pbe0_with_vibrations": 5.813}, "cations": {"Hf": {"anions_around": 6.0, "median_bond_angstrom": 2.085}, "Zr": {"anions_around": 6.633, "median_bond_angstrom": 2.133}}, "largest_force_left_ev_angstrom": 0.068, "structure_from_learned_potential": {"lattice_angstrom": [[10.774, 0.0, 0.0], [0.0, 10.774, 0.0], [0.0, 0.0, 10.774]], "sites_fractional": [["Hf", 0.101, 0.9711, 0.6549], ["O", 0.3039, 0.4126, 0.4864], ["O", 0.2254, 0.4135, 0.988], ["O", 0.0991, 0.5734, 0.3802], ["Zr", 0.5064, 0.045, 0.0652], ["Zr", 0.9203, 0.2608, 0.425], ["Zr", 0.5838, 0.2503, 0.884], ["Zr", 0.4298, 0.0673, 0.6038], ["O", 0.697, 0.8977, 0.6897], ["O", 0.9049, 0.0914, 0.0738], ["O", 0.2885, 0.6754, 0.4981], ["Zr", 0.8546, 0.015, 0.9218], ["O", 0.4572, 0.6071, 0.0592], ["O", 0.3542, 0.485, 0.7322], ["O", 0.8268, 0.4792, 0.4032], ["Zr", 0.5947, 0.2312, 0.2986], ["Zr", 0.4617, 0.7416, 0.5128], ["O", 0.2567, 0.6933, 0.2148], ["Zr", 0.6436, 0.5202, 0.3935], ["O", 0.1193, 0.8879, 0.4808], ["O", 0.8476, 0.8746, 0.2278], ["O", 0.8141, 0.2332, 0.5776], ["O", 0.9342, 0.7545, 0.4334], ["O", 0.4389, 0.8737, 0.3704], ["O", 0.2121, 0.955, 0.9575], ["Zr", 0.3484, 0.2994, 0.0941], ["O", 0.8131, 0.9646, 0.467], ["O", 0.0318, 0.0568, 0.8139], ["Zr", 0.7583, 0.505, 0.8096], ["Zr", 0.2074, 0.2679, 0.5564], ["Hf", 0.9768, 0.9359, 0.3536], ["O", 0.719, 0.6615, 0.7085], ["O", 0.2477, 0.7264, 0.9554], ["O", 0.6196, 0.3872, 0.7393], ["Zr", 0.9658, 0.2365, 0.7184], ["Zr", 0.9488, 0.5244, 0.2617], ["O", 0.8122, 0.1332, 0.7816], ["Zr", 0.3281, 0.8563, 0.8308], ["O", 0.3742, 0.9125, 0.1406], ["O", 0.5413, 0.5731, 0.5525], ["Zr", 0.306, 0.9977, 0.3059], ["O", 0.5959, 0.4249, 0.2411], ["O", 0.6761, 0.6291, 0.9453], ["O", 0.9872, 0.8361, 0.9719], ["O", 0.6603, 0.0943, 0.9618], ["Zr", 0.681, 0.9013, 0.3201], ["Zr", 0.1907, 0.1346, 0.8986], ["O", 0.323, 0.4093, 0.2324], ["O", 0.4372, 0.8765, 0.6434], ["O", 0.5679, 0.1265, 0.7229], ["O", 0.6269, 0.7894, 0.1781], ["O", 0.909, 0.6035, 0.9191], ["Zr", 0.1476, 0.8086, 0.0933], ["O", 0.1845, 0.1859, 0.0929], ["O", 0.1742, 0.7934, 0.7082], ["Zr", 0.616, 0.7857, 0.8306], ["Zr", 0.8143, 0.7758, 0.5852], ["O", 0.0363, 0.1192, 0.5623], ["O", 0.9635, 0.4194, 0.0972], ["O", 0.0265, 0.2534, 0.9312], ["O", 0.2698, 0.025, 0.7328], ["O", 0.7734, 0.5813, 0.1769], ["O", 0.771, 0.2385, 0.3057], ["O", 0.5774, 0.0798, 0.4784], ["O", 0.7506, 0.8575, 0.9485], ["O", 0.4667, 0.4023, 0.9551], ["Zr", 0.7176, 0.0776, 0.6164], ["O", 0.1365, 0.9328, 0.2379], ["Zr", 0.0082, 0.2297, 0.1389], ["Hf", 0.284, 0.5444, 0.3469], ["O", 0.9632, 0.6472, 0.6478], ["Zr", 0.4424, 0.7404, 0.1846], ["O", 0.4676, 0.6228, 0.3343], ["Zr", 0.6104, 0.4892, 0.0677], ["O", 0.1608, 0.2546, 0.7406], ["O", 0.7148, 0.3801, 0.9549], ["O", 0.0366, 0.3477, 0.5553], ["Zr", 0.4699, 0.4087, 0.617], ["O", 0.3933, 0.1599, 0.9433], ["O", 0.9902, 0.1189, 0.3136], ["Zr", 0.0399, 0.4428, 0.9277], ["O", 0.138, 0.5696, 0.8286], ["O", 0.4465, 0.6994, 0.812], ["O", 0.5771, 0.3526, 0.4565], ["O", 0.3882, 0.142, 0.2288], ["O", 0.6612, 0.7541, 0.4514], ["O", 0.9141, 0.408, 0.7785], ["O", 0.5446, 0.2468, 0.1034], ["Zr", 0.0264, 0.7206, 0.8154], ["O", 0.0034, 0.6832, 0.1544], ["O", 0.3798, 0.2437, 0.6443], ["Zr", 0.333, 0.5507, 0.8969], ["O", 0.2872, 0.1014, 0.4707], ["O", 0.0272, 0.3508, 0.297], ["Zr", 0.0959, 0.6982, 0.5221], ["O", 0.4915, 0.9114, 0.9157], ["O", 0.9425, 0.8727, 0.6979], ["Zr", 0.8285, 0.7314, 0.0746], ["O", 0.6127, 0.0446, 0.2261]]}, "structure_after_r2scan": {"lattice_angstrom": [[10.652, 0.073, 0.31], [0.073, 10.931, -0.052], [0.31, -0.052, 10.684]], "sites_fractional": [["Hf", 0.1031, 0.9683, 0.6582], ["O", 0.3129, 0.4023, 0.47], ["O", 0.2092, 0.4227, 0.9976], ["O", 0.1113, 0.5697, 0.381], ["Zr", 0.4927, 0.0463, 0.0693], ["Zr", 0.928, 0.2846, 0.4286], ["Zr", 0.5801, 0.2439, 0.8788], ["Zr", 0.4336, 0.0624, 0.604], ["O", 0.6962, 0.8919, 0.7063], ["O", 0.8967, 0.08, 0.0726], ["O", 0.2975, 0.6679, 0.4939], ["Zr", 0.8468, 0.005, 0.9229], ["O", 0.439, 0.6212, 0.0448], ["O", 0.3581, 0.4853, 0.7153], ["O", 0.8404, 0.4649, 0.4112], ["Zr", 0.6207, 0.2491, 0.2715], ["Zr", 0.4688, 0.7367, 0.5164], ["O", 0.2608, 0.7019, 0.2218], ["Zr", 0.6652, 0.5329, 0.374], ["O", 0.1285, 0.8954, 0.4753], ["O", 0.845, 0.8856, 0.238], ["O", 0.8212, 0.2189, 0.5747], ["O", 0.9447, 0.7573, 0.4334], ["O", 0.4443, 0.8709, 0.3729], ["O", 0.2117, 0.9533, 0.9618], ["Zr", 0.325, 0.2945, 0.0926], ["O", 0.8157, 0.957, 0.4812], ["O", 0.0276, 0.0563, 0.8194], ["Zr", 0.751, 0.5, 0.8126], ["Zr", 0.215, 0.2645, 0.563], ["Hf", 0.9743, 0.9434, 0.3568], ["O", 0.7187, 0.6563, 0.7109], ["O", 0.2276, 0.7231, 0.9385], ["O", 0.622, 0.3803, 0.7297], ["Zr", 0.9643, 0.2339, 0.7246], ["Zr", 0.9637, 0.5308, 0.2651], ["O", 0.8073, 0.133, 0.7878], ["Zr", 0.3275, 0.855, 0.8266], ["O", 0.3727, 0.9099, 0.1463], ["O", 0.5526, 0.5676, 0.5401], ["Zr", 0.2957, 0.9918, 0.3135], ["O", 0.6385, 0.4335, 0.2181], ["O", 0.6611, 0.6116, 0.9518], ["O", 0.9834, 0.8367, 0.9789], ["O", 0.6508, 0.0886, 0.9637], ["Zr", 0.6658, 0.9161, 0.3359], ["Zr", 0.1784, 0.1306, 0.9046], ["O", 0.3718, 0.4303, 0.2034], ["O", 0.4359, 0.875, 0.6423], ["O", 0.5647, 0.1215, 0.7246], ["O", 0.6306, 0.8035, 0.183], ["O", 0.9045, 0.6045, 0.9222], ["Zr", 0.1498, 0.8081, 0.0957], ["O", 0.1616, 0.1922, 0.0898], ["O", 0.1768, 0.794, 0.7032], ["Zr", 0.6145, 0.7736, 0.8437], ["Zr", 0.8173, 0.7746, 0.5918], ["O", 0.0579, 0.1234, 0.5761], ["O", 0.943, 0.4268, 0.1034], ["O", 0.0043, 0.2558, 0.9361], ["O", 0.2688, 0.0253, 0.7353], ["O", 0.7878, 0.6165, 0.2344], ["O", 0.8014, 0.2505, 0.2666], ["O", 0.5914, 0.0501, 0.4854], ["O", 0.747, 0.8457, 0.9577], ["O", 0.4445, 0.3943, 0.939], ["Zr", 0.7253, 0.067, 0.6256], ["O", 0.132, 0.938, 0.2344], ["Zr", 0.9729, 0.2336, 0.1411], ["Hf", 0.2997, 0.5382, 0.3444], ["O", 0.9698, 0.6545, 0.6486], ["Zr", 0.4483, 0.744, 0.1831], ["O", 0.4821, 0.6215, 0.324], ["Zr", 0.5613, 0.4752, 0.0598], ["O", 0.1608, 0.2589, 0.7518], ["O", 0.6972, 0.3744, 0.9505], ["O", 0.0427, 0.3482, 0.5583], ["Zr", 0.4845, 0.4027, 0.603], ["O", 0.3855, 0.1592, 0.9478], ["O", 0.9849, 0.1237, 0.3283], ["Zr", 0.0288, 0.4425, 0.9299], ["O", 0.1336, 0.5588, 0.8188], ["O", 0.4437, 0.6972, 0.8012], ["O", 0.5902, 0.3499, 0.4325], ["O", 0.3589, 0.1352, 0.2166], ["O", 0.665, 0.7592, 0.4559], ["O", 0.9114, 0.4074, 0.7777], ["O", 0.5318, 0.2569, 0.0992], ["Zr", 0.0295, 0.7171, 0.8234], ["O", 0.0114, 0.685, 0.1551], ["O", 0.3899, 0.2437, 0.6373], ["Zr", 0.3203, 0.5484, 0.8821], ["O", 0.2992, 0.0999, 0.4742], ["O", 0.0455, 0.3534, 0.2874], ["Zr", 0.1043, 0.7037, 0.518], ["O", 0.4844, 0.903, 0.9212], ["O", 0.9402, 0.8756, 0.7058], ["Zr", 0.8273, 0.7451, 0.0995], ["O", 0.6035, 0.0582, 0.2297]]}, "run_times": ["r²SCAN and HSE06 on the channel's crystal in our DFT code (8 atoms): 26 s on 16 vCPUs (Intel Xeon).", "melt, quench and vibrations of the glass with PET-MAD, 6 runs (99 atoms): 2,124 to 2,845 s each on 4 vCPUs (AMD EPYC).", "r²SCAN relaxation of the glass in our DFT code, 6 runs (99 atoms): 138 to 307 s each on 16 vCPUs (AMD EPYC).", "levels of the glass in our DFT code, once with HSE06 and twice with dielectric-dependent PBE0, 6 runs (99 atoms): 221 to 571 s each on 16 vCPUs (AMD EPYC, Intel Xeon).", "melt and quench of the insulator on the channel with PET-MAD, 10 runs (215 atoms): 540 to 1,748 s each on 16 vCPUs (AMD EPYC, Intel Xeon).", "r²SCAN relaxation of the stack in our DFT code, 10 runs (215 atoms): 128 to 600 s each on 16 vCPUs (AMD EPYC, Intel Xeon)."]}